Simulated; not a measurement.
{"material": "amorphous SiO₂/largely crystalline HfO₂ with an oxide layer of 75% B and 25% Sn", "family": "dipole layers between amorphous silica and largely crystalline hafnia", "design": {"dopant": "Sn", "codopant": "B", "share": 75}, "added_cations_1e14_per_cm2": {"B": 5.44, "Sn": 1.81}, "method": "Learned potentials made this structure. NEP89 quenched the two films, and PET-MAD relaxed them, and then, with every mass set to 25 u, melted the middle of the stack at 5000 K, held it at 3200 K for 4.5 ps, cooled it to 1400 K in 9 ps and then to 100 K, and relaxed it. r²SCAN at 500 eV (PAW, Γ point, dipole correction) then relaxed it for up to 12 steps, towards 0.12 eV/Å. Atoms tagged 0 stayed where the potentials put them, and those tagged 2 moved as one body. The undoped stacks' and crystalline oxides' values were calculated beforehand in the DFT code, with the same PAW files. A threshold shift is the vacuum step of a blank, which is the same stack with a layer of HfO₂, less this stack's.", "check_against_measurements": "This method missed its check: for six elements, differences between mean shifts were 0.32 V off, where 0.25 was allowed and predicting no change gives 0.44. That supports a large change's direction, and not its size. The other quantities are unchecked. No measured shift was compared for B. No measured shift was compared for Sn.", "limits": "There is no silicon channel, gate metal or fixed charge, and the layer was put at the interface by hand. The potentials have no explicit long-range electrostatics. PET-MAD's energies favour large dipoles more than r²SCAN's do, so it probably exaggerates differences between layers. The slab's free faces can set its gap. The melt's height is fixed by an assumed volume for each oxide, which the added thickness mostly repeats.", "note": "This is one small glass. Its step scatters from glass to glass by 0.6 to 1.2 V, depending on the layer, so only the mean of many is a prediction. A state's shares are as the DFT code divides it among the atoms, and another division would give other shares.", "zero_of_the_shifts": "The blank only adds HfO₂ to HfO₂, which should shift nothing, yet its vacuum step lies 0.26 ± 0.05 V from that of the stack with no layer, for an unknown cause. So the zero of these shifts is unsure by about that much, and those from the blank were mostly more negative than the measured ones. This layer's mean shift is negative from the blank and positive from the stack with no layer, so the calculation doesn't show which way it moves a threshold.", "threshold_shift_of_all_cells_V": {"mean": -0.013, "standard_error": 0.08, "cells": 111, "mean_from_the_stack_with_no_layer": 0.24}, "r2SCAN": {"vacuum_step_hafnia_less_silica_eV": -0.909, "slab_gap_eV": 2.282, "highest_filled_state_shares": {"O": 0.95, "Si": 0.0, "Hf": 0.05, "B": 0.0, "Sn": 0.0}, "lowest_empty_state_shares": {"O": 0.53, "Si": 0.0, "Hf": 0.07, "B": 0.02, "Sn": 0.38}, "threshold_shift_V": 0.113, "largest_force_left_eV_per_angstrom": 0.948, "dopants": {"B": {"effective_coordination_number": 3.14, "oxygen_bond_angstrom": 1.387, "share_of_its_oxygens_on_Si": 0.35, "share_of_its_oxygens_on_Hf": 0.53}, "Sn": {"effective_coordination_number": 3.92, "oxygen_bond_angstrom": 1.988, "share_of_its_oxygens_on_Si": 0.5, "share_of_its_oxygens_on_Hf": 0.5}}, "Si_O_Si_bridges": 41, "oxygens_on_one_Si": 14, "O_O_bonds": 0}, "structure_from_the_learned_potentials": {"cell_angstrom": [10.5, 10.5, 29.0], "elements": "O Si O O Si O O O Si O O O Si Si O O Si O O Si Si Si O O O O O O O Si Si O O Si O Si Si O Si O O O O O O O Si O O Si O Si O Si O Si O O O Si O O O Si O O Si Si O O O O O O Hf O O Hf O Hf O Hf O O Hf O O O O O O Hf O O Hf Hf O O Hf O Hf O O O O O O Hf Hf Hf O Hf O Hf Hf O Hf O O O O Hf O O O Hf Hf O O Hf O O O Hf O O Hf O O O Hf O O O B O O O O B O B O B O O O Sn O Sn B B O O O", "tags": "111010011110011110000000011011011100110100001000111110100110100100001011222122221211212122112121111122112111112221121122112212211222121112221221111111111111111111111", "positions_angstrom": [[8.083, 9.356, 12.794], [9.121, 9.468, 16.169], [6.005, 6.218, 9.201], [5.727, 4.44, 7.468], [4.299, 7.851, 11.985], [9.86, 3.636, 6.068], [4.069, 10.345, 7.807], [7.528, 7.934, 10.611], [2.172, 1.514, 11.09], [6.781, 3.87, 9.819], [9.814, 6.749, 11.392], [3.89, 1.062, 5.465], [5.192, 7.603, 6.253], [6.089, 2.637, 10.587], [0.899, 5.051, 10.316], [3.2, 5.773, 9.243], [1.645, 6.191, 9.44], [2.062, 2.992, 5.817], [9.553, 6.292, 6.226], [6.739, 4.906, 8.626], [4.602, 10.347, 6.262], [10.162, 10.208, 6.694], [0.714, 2.523, 8.005], [4.682, 3.587, 5.38], [3.867, 2.398, 7.723], [7.744, 6.748, 13.164], [2.033, 0.687, 12.475], [0.279, 1.008, 5.897], [9.044, 2.204, 9.737], [8.479, 8.628, 9.524], [3.622, 2.554, 6.104], [1.438, 7.634, 10.219], [4.27, 0.801, 13.95], [7.347, 8.044, 12.234], [6.201, 0.14, 6.429], [4.479, 6.776, 9.096], [0.188, 8.112, 11.151], [0.795, 1.377, 10.298], [4.22, 1.172, 8.749], [3.256, 0.969, 10.017], [7.399, 4.626, 5.492], [4.439, 8.884, 5.555], [8.222, 4.952, 7.94], [5.248, 6.187, 5.458], [5.654, 1.525, 9.459], [1.017, 6.368, 7.934], [5.783, 4.693, 5.876], [9.318, 7.638, 8.562], [0.82, 5.456, 12.992], [10.452, 5.254, 11.643], [3.447, 9.125, 12.453], [3.072, 10.338, 13.442], [6.812, 0.168, 15.451], [8.778, 4.847, 6.393], [9.65, 1.581, 12.418], [7.301, 9.563, 6.932], [8.658, 9.953, 6.153], [2.502, 3.016, 11.592], [5.786, 8.234, 12.45], [10.303, 7.266, 7.318], [7.28, 2.187, 11.59], [10.142, 0.188, 8.248], [4.367, 7.405, 7.623], [8.859, 2.516, 11.363], [7.586, 9.566, 8.535], [0.325, 8.695, 6.664], [10.347, 1.604, 9.016], [0.586, 2.57, 6.389], [9.366, 4.044, 11.65], [6.732, 8.081, 6.53], [9.705, 9.238, 10.433], [4.313, 7.795, 10.339], [8.719, 9.396, 21.605], [5.219, 6.674, 21.804], [1.72, 8.148, 23.19], [5.793, 5.408, 13.267], [3.461, 1.752, 23.614], [10.466, 0.311, 22.084], [5.212, 4.144, 21.608], [10.466, 5.56, 22.091], [1.428, 7.036, 14.73], [5.222, 8.147, 23.195], [3.376, 5.407, 20.025], [8.833, 6.07, 18.094], [6.967, 0.31, 22.091], [10.082, 8.167, 16.401], [6.965, 1.749, 23.619], [1.218, 7.742, 18.567], [10.469, 9.443, 23.557], [1.717, 6.673, 21.802], [3.786, 6.501, 12.68], [8.767, 0.673, 19.233], [1.716, 1.424, 21.798], [3.579, 8.323, 19.551], [8.713, 2.896, 23.195], [5.182, 9.627, 19.143], [3.372, 0.284, 19.855], [9.855, 10.343, 15.014], [5.147, 7.091, 16.303], [10.033, 5.665, 14.946], [1.714, 2.895, 23.191], [6.972, 9.443, 23.567], [5.794, 8.272, 17.903], [1.916, 10.177, 17.589], [3.469, 7.003, 23.614], [7.8, 8.575, 15.736], [8.125, 4.269, 16.353], [2.975, 1.453, 18.066], [5.152, 1.29, 15.688], [1.581, 8.571, 16.048], [10.466, 1.748, 23.615], [3.467, 5.56, 22.089], [8.718, 6.674, 21.803], [8.624, 4.522, 19.299], [1.728, 9.414, 19.456], [8.716, 1.426, 21.802], [1.743, 3.983, 19.447], [8.875, 2.564, 19.045], [3.471, 9.446, 23.566], [10.47, 7.001, 23.618], [8.892, 10.346, 17.486], [2.927, 6.71, 18.493], [5.224, 9.394, 21.609], [5.217, 1.422, 21.805], [6.914, 5.298, 20.055], [8.72, 8.147, 23.192], [6.966, 5.559, 22.092], [0.012, 4.986, 19.967], [6.778, 6.233, 15.279], [3.466, 0.31, 22.088], [6.957, 4.192, 23.569], [1.723, 9.395, 21.604], [6.644, 3.675, 18.09], [5.213, 2.898, 23.194], [4.769, 5.761, 17.873], [0.02, 0.036, 19.977], [5.202, 4.423, 19.295], [8.708, 4.146, 21.611], [6.971, 7.0, 23.62], [1.714, 4.144, 21.608], [8.668, 6.248, 16.194], [10.459, 4.192, 23.565], [3.462, 4.195, 23.566], [2.016, 5.006, 17.742], [6.747, 6.095, 13.877], [1.27, 2.315, 18.618], [3.231, 7.648, 16.707], [2.249, 9.836, 14.735], [6.212, 2.912, 15.872], [0.605, 6.09, 14.226], [3.705, 4.181, 13.258], [3.691, 3.469, 12.109], [4.812, 0.453, 17.582], [7.006, 3.616, 16.727], [6.909, 0.126, 19.879], [5.467, 8.722, 15.188], [0.541, 8.853, 12.536], [2.571, 4.274, 15.57], [3.752, 3.008, 19.185], [9.778, 10.266, 13.062], [6.642, 9.34, 15.416], [4.37, 5.474, 13.548], [4.127, 5.68, 15.019], [4.838, 3.148, 11.432], [3.413, 2.387, 16.32]]}, "structure_after_r2SCAN": {"cell_angstrom": [10.5, 10.5, 29.0], "elements": "O Si O O Si O O O Si O O O Si Si O O Si O O Si Si Si O O O O O O O Si Si O O Si O Si Si O Si O O O O O O O Si O O Si O Si O Si O Si O O O Si O O O Si O O Si Si O O O O O O Hf O O Hf O Hf O Hf O O Hf O O O O O O Hf O O Hf Hf O O Hf O Hf O O O O O O Hf Hf Hf O Hf O Hf Hf O Hf O O O O Hf O O O Hf Hf O O Hf O O O Hf O O Hf O O O Hf O O O B O O O O B O B O B O O O Sn O Sn B B O O O", "tags": "111010011110011110000000011011011100110100001000111110100110100100001011222122221211212122112121111122112111112221121122112212211222121112221221111111111111111111111", "positions_angstrom": [[8.082, 9.315, 12.744], [9.038, 9.489, 15.893], [6.0, 6.21, 9.214], [5.727, 4.44, 7.468], [4.323, 7.814, 11.883], [9.86, 3.636, 6.068], [4.069, 10.345, 7.807], [7.541, 7.908, 10.569], [2.143, 1.462, 11.084], [6.756, 3.864, 9.82], [9.815, 6.661, 11.347], [3.89, 1.062, 5.465], [5.192, 7.603, 6.253], [6.052, 2.638, 10.577], [0.911, 4.978, 10.279], [3.217, 5.761, 9.264], [1.651, 6.145, 9.424], [2.062, 2.992, 5.817], [9.553, 6.292, 6.226], [6.739, 4.906, 8.626], [4.602, 10.347, 6.262], [10.162, 10.208, 6.694], [0.714, 2.523, 8.005], [4.682, 3.587, 5.38], [3.867, 2.398, 7.723], [7.785, 6.689, 13.088], [1.895, 0.531, 12.392], [0.279, 1.008, 5.897], [9.0, 2.163, 9.688], [8.493, 8.635, 9.509], [3.622, 2.554, 6.104], [1.456, 7.572, 10.233], [4.109, 0.778, 13.841], [7.365, 8.0, 12.178], [6.201, 0.14, 6.429], [4.479, 6.776, 9.096], [0.196, 8.013, 11.149], [0.773, 1.392, 10.296], [4.22, 1.172, 8.749], [3.243, 0.966, 10.019], [7.399, 4.626, 5.492], [4.439, 8.884, 5.555], [8.222, 4.952, 7.94], [5.248, 6.187, 5.458], [5.642, 1.517, 9.461], [1.017, 6.368, 7.934], [5.783, 4.693, 5.876], [9.318, 7.638, 8.562], [0.742, 5.241, 12.97], [10.424, 5.157, 11.578], [3.459, 9.059, 12.38], [2.978, 10.232, 13.348], [6.767, 0.237, 15.111], [8.778, 4.847, 6.393], [9.615, 1.559, 12.332], [7.301, 9.563, 6.932], [8.658, 9.953, 6.153], [2.47, 2.913, 11.706], [5.798, 8.131, 12.437], [10.303, 7.266, 7.318], [7.228, 2.154, 11.575], [10.142, 0.188, 8.248], [4.367, 7.405, 7.623], [8.795, 2.485, 11.301], [7.586, 9.566, 8.535], [0.325, 8.695, 6.664], [10.347, 1.604, 9.016], [0.586, 2.57, 6.389], [9.286, 4.014, 11.558], [6.732, 8.081, 6.53], [9.734, 9.2, 10.461], [4.34, 7.878, 10.258], [8.484, 9.24, 21.228], [4.984, 6.517, 21.427], [1.485, 7.991, 22.813], [5.82, 5.342, 13.086], [3.226, 1.595, 23.237], [10.231, 0.154, 21.707], [4.978, 3.987, 21.231], [10.231, 5.403, 21.714], [1.449, 6.57, 14.836], [4.987, 7.99, 22.818], [3.173, 5.24, 19.638], [8.762, 6.264, 17.894], [6.732, 0.153, 21.714], [9.944, 8.114, 16.011], [6.73, 1.592, 23.242], [1.114, 7.58, 18.087], [10.234, 9.286, 23.18], [1.482, 6.516, 21.425], [3.796, 6.396, 12.433], [8.549, 0.635, 18.968], [1.481, 1.267, 21.421], [3.327, 8.201, 19.32], [8.478, 2.739, 22.818], [4.956, 9.556, 18.945], [3.109, 0.144, 19.478], [9.786, 10.403, 14.814], [5.216, 7.178, 16.146], [9.912, 5.393, 14.931], [1.479, 2.739, 22.814], [6.738, 9.286, 23.19], [5.627, 8.065, 17.863], [1.697, 10.043, 17.278], [3.234, 6.847, 23.237], [7.671, 8.614, 15.509], [7.842, 4.299, 16.714], [2.725, 1.311, 17.732], [5.12, 1.28, 15.477], [1.504, 8.347, 15.862], [10.231, 1.592, 23.238], [3.232, 5.404, 21.712], [8.483, 6.517, 21.426], [8.414, 4.494, 18.826], [1.463, 9.265, 19.128], [8.481, 1.27, 21.425], [1.484, 3.85, 19.072], [8.704, 2.498, 18.727], [3.236, 9.289, 23.189], [10.236, 6.844, 23.241], [8.752, 10.267, 17.244], [2.859, 6.658, 18.229], [4.99, 9.237, 21.232], [4.982, 1.266, 21.428], [6.668, 5.154, 19.607], [8.485, 7.99, 22.815], [6.732, 5.402, 21.715], [-0.191, 4.858, 19.538], [6.746, 6.166, 15.14], [3.232, 0.153, 21.711], [6.722, 4.035, 23.192], [1.488, 9.238, 21.228], [6.168, 3.114, 17.888], [4.978, 2.741, 22.817], [4.52, 5.381, 17.378], [-0.179, -0.08, 19.606], [4.969, 4.138, 19.071], [8.473, 3.989, 21.234], [6.736, 6.843, 23.243], [1.479, 3.988, 21.231], [8.632, 6.356, 16.025], [10.224, 4.035, 23.188], [3.227, 4.038, 23.189], [1.894, 4.887, 17.29], [6.761, 6.018, 13.731], [1.03, 2.224, 18.161], [3.27, 7.612, 16.497], [2.182, 9.652, 14.607], [6.104, 3.015, 15.521], [0.526, 5.758, 14.236], [3.707, 4.139, 13.299], [3.667, 3.391, 12.148], [4.624, 0.362, 17.257], [6.738, 3.48, 16.651], [6.656, 0.051, 19.525], [5.357, 8.814, 15.05], [0.506, 8.693, 12.575], [3.277, 4.455, 15.826], [3.431, 2.811, 18.936], [9.809, 10.231, 12.866], [6.564, 9.412, 15.152], [4.395, 5.446, 13.338], [4.182, 5.826, 14.785], [4.79, 3.138, 11.423], [3.32, 2.48, 16.069]]}, "run_times": ["melt and quench of 2 cells with the learned potential PET-MAD, 64 runs (165 atoms): 3,891 to 7,274 s each on 4 vCPUs (AMD EPYC).", "r²SCAN relaxation, 127 runs (165 atoms): 132 to 909 s each on 16 vCPUs (AMD EPYC, Intel Xeon).", "HSE06 single point, 4 runs (165 atoms): 714 to 772 s each on 16 vCPUs (Intel Xeon)."]}